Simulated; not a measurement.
{"formula": "LaSnTe3", "space_group": "C2/m", "property": "spin–orbit splittings at the band edges", "method": {"name": "r²SCAN with spin–orbit coupling", "program": "dft", "known_error": "In our tests on 11 semiconductors with no atom heavier than tellurium, r²SCAN's split-off energies were typically 5% under the measured ones (in Carrier and Wei, arXiv:cond-mat/0403409), while its gaps are usually too narrow, and its spin splittings have had only one test against measurement (Sakano et al., arXiv:1205.3005)."}, "notes": ["The bands, and so the gap, were made self-consistent with spin–orbit coupling, with no atom moved.", "The crystal has an inversion, which with time reversal keeps every level twofold, so no band's spins are split.", "Coordinates of k are in the reciprocal axes of the conventional cell."], "caution": "The crystal's structure or ground state is in some doubt; see the notes after the results.", "values": {"r²SCAN_gap_without_the_coupling_eV": 0.18, "r²SCAN_gap_with_the_coupling_eV": 0.14, "valence_top_at": "near k = (0.78, 0, −0.45)", "conduction_bottom_at": "zone-boundary point k = (0, 0, 0.5)", "valence_spin_splitting_meV": 0, "valence_spin_splitting_coefficient_α_eV_Å": 0, "conduction_spin_splitting_meV": 0, "conduction_spin_splitting_coefficient_α_eV_Å": 0}, "structure": {"cell": {"a": 18.553, "b": 4.657, "c": 8.512, "beta": 105.06}, "sites": [["La", "4i", 0.2213, 0, 0.2481], ["Sn", "4i", 0.4577, 0, 0.2993], ["Te", "4i", 0.0336, 0, 0.1686], ["Te", "4i", 0.1611, 0, 0.5731], ["Te", "4i", 0.3375, 0, 0.0135]], "relaxed_in": "r²SCAN+rVV10", "starting_structure": "a calculated one from the Alexandria database"}, "ground_state": {"method": "r²SCAN+rVV10", "program": "dft", "energy_above_hull_meV_per_atom": 111, "magnetic_order": "none"}, "notes_on_the_results": {"notes": ["Without the coupling, neither edge is a threefold level that lies clear of the other bands, so no split-off energy is given.", "The remaining notes are on the crystal's structure and ground state.", "In r²SCAN+rVV10, a gap as narrow as this crystal's is often half the real one, or less."]}, "run_times": {"this_property": ["r²SCAN single point, 2 runs (10 atoms): 10 s (24 k-points) and 22 s (135 k-points) on 4 vCPUs (AMD EPYC).", "r²SCAN single point with band energies, 2 runs (10 atoms, 80 k-points): 11 s (bands at 37 k-points) and 17 s (bands at 148 k-points) on 16 vCPUs (AMD EPYC).", "r²SCAN single point with band energies (10 atoms, 80 k-points, bands at 15 k-points): 21 s on 4 vCPUs (AMD EPYC).", "r²SCAN+SOC single point with band energies (10 atoms, 48 k-points, with a search for the band edges over many further k-points): 23 s on 16 vCPUs (AMD EPYC).", "Together these used 17 vCPU-minutes."]}}